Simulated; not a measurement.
{"formula": "Ba2InTaO6", "space_group": "Fm-3m", "property": "quasiparticle band gap", "method": {"name": "G₀W₀ from r²SCAN, without phonons or spin–orbit coupling, but for the values that name the coupling", "program": "dft", "known_error": "In our tests on 47 oxides of early transition metals, G₀W₀ from r²SCAN was nearly always too wide: by 0.3 eV on average against ten band gaps, and by 1.2 against 37 edges of absorption. With Ti, V or Cr that is probably partly because our basis is incomplete."}, "notes": ["For the gap with spin–orbit coupling, each band edge is moved as the coupling moves it in r²SCAN.", "Excitons absorb light below this gap: by some tens of meV in a covalent semiconductor, by up to several tenths of an eV in an oxide, and by 1 to 4 eV where molecular ions or separate groups, such as NO₂⁻ or VO₄³⁻, hold them.", "The DFT code gives the quasiparticle levels, and our own scripts extrapolate them in plane waves and k-points and interpolate them onto a denser mesh of k-points.", "Coordinates of k are in the reciprocal axes of the conventional cell."], "structure": {"cell": {"a": 8.305}, "sites": [["Ba", "8c", 0.25, 0.25, 0.25], ["In", "4a", 0, 0, 0], ["Ta", "4b", 0.5, 0.5, 0.5], ["O", "24e", 0.2604, 0, 0]], "relaxed_in": "r²SCAN", "starting_structure": "a calculated one from the Materials Project"}, "values": {"band_gap_eV": 6.38, "gap_type": "direct, or nearly so", "valence_top_at": "near k = (0.29, 0, 0)", "conduction_bottom_at": "near k = (0.29, 0, 0)", "least_direct_gap_eV": 6.38, "numerical_error_eV": 0.08, "quasiparticle_weight_at_valence_top": 0.76, "quasiparticle_weight_at_conduction_bottom": 0.81, "gap_between_the_same_states_in_r²SCAN_eV": 4.8, "gap_between_the_same_states_with_bare_exchange_eV": 15.3, "band_gap_with_spin_orbit_eV": 6.3, "valence_top_with_spin_orbit_at": "Γ", "conduction_bottom_with_spin_orbit_at": "Γ", "least_direct_gap_with_spin_orbit_eV": 6.3}, "ground_state": {"method": "r²SCAN", "program": "dft", "energy_above_hull_meV_per_atom": 0, "band_gap_eV": 4.8, "band_gap_with_spin_orbit_eV": 4.75, "magnetic_order": "none"}, "notes_on_the_results": {"notes": ["Other k-points, in another valley or along a flat band, lie so near an edge in energy that whether the gap is direct is too close to tell. Taken at face value, the valence band is 0.03 eV lower at a point near k = (0.67, 0, 0) than at a point near k = (0.29, 0, 0), and the conduction band is about as high at X as at a point near k = (0.29, 0, 0).", "In r²SCAN the conduction-band bottom is at X, where G₀W₀'s band is too near its own bottom to tell which is lower.", "On 64 k-points, with the screening and the empty bands cut off at 100 eV, G₀W₀'s gap is an unconverged 6.03 eV. Extrapolating the mesh, from 16 and 64 points, changes that by 0.00 eV. Extrapolating the basis, by runs with harder PAW files and cutoffs of up to 260 eV on a coarser mesh, and by a remainder that is fitted to higher cutoffs in small cells, changes it by +0.36 eV. The numerical error is about ±0.08 eV, mostly from the basis."]}, "run_times": {"this_property": ["G₀W₀@r²SCAN quasiparticle energies with their ground state, 6 runs (10 atoms): from 8 s (4 k-points, 366 bands, 100 eV screening cutoff) to 32 s (4 k-points, 1,415 bands, 260 eV screening cutoff) on 4 vCPUs (AMD EPYC), summing to 1.9 min.", "r²SCAN single point with band energies (10 atoms, 4×4×4 k-mesh, bands at 4 k-points): 7 s on 4 vCPUs (AMD EPYC).", "r²SCAN+SOC single point with band energies (10 atoms, 4×4×4 k-mesh, with a search for the band edges over many further k-points): 9 s on 16 vCPUs (AMD EPYC).", "Together these used 10 vCPU-minutes."]}}